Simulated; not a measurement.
{"material": "amorphous Ge₄₆Te₅₄", "family": "selector and phase-change alloys", "design": {"base": "Ge", "second": "Te", "second_percent": 54, "third": null, "third_percent": 0, "fourth": null, "fourth_percent": 0}, "nominal_atomic_percent": {"Ge": 46.0, "Te": 54.0}, "method": "A learned potential (a NEP) cooled 6 melts of about 100 atoms (starting temperature 1200 K) at 0.7 to 6.3 K/ps, under 0.3 GPa, and another, PET-MAD, annealed them. r²SCAN+rVV10 then relaxed each glass's atoms and volume at 0 K. The melts were cooled under a load, which was chosen to bring six trial glasses near their measured densities. So fast a quench leaves more disorder than a real glass has, and the composition may really crystallise or unmix. The cells were relaxed in r²SCAN+rVV10 at one k-point, without spin, first by VASP and then more tightly by our DFT code, which moved a cell's atoms by up to 1.16 Å. The density, the neighbours, the spectrum and HSE06's levels are our DFT code's, of the cells as it left them. The moduli, the formation energy and any dielectric constant are VASP's, of the cells as VASP had left them. A cell counts as relaxed if no force is over 0.15 eV/Å. A learned potential proposes how the ions follow a strain or a field, and directions in which it slides are pinned. That can leave one cell's modulus a fifth too high. The moduli are Voigt's averages, an upper bound. Neighbours are counted within 0.4 Å of the sum of their covalent radii but not across four-membered rings, and their means are over the atoms. The mean bond length averages each kind of bond's median. The formation energy is from the elements' crystals and molecules, whose runs had their own cutoff and k-meshes, with no correction. The electrons' responses are plain r²SCAN's. The spectrum is our DFT code's, of independent electrons on a 2×2×2 mesh, with the empty bands raised by HSE06's shift. Tauc's line is fitted where α is 100,000 to 400,000 per cm. The index is at 1550 nm, from that spectrum alone. The index leaves out the defects' absorption, below the Tauc gap or under 0.25 eV in r²SCAN. A nearly gapless cell's index can be a fifth from the others'. The gap between a cell's HSE06 levels is left out where its gap at Γ in r²SCAN+rVV10 is under 0.25 eV, as such a cell may have a lower state with spin. In plain r²SCAN the mean gap of the cells whose HSE06 gaps are given is 0.38 eV at Γ, but 0.16 eV on the spectrum's mesh, so a gap at Γ can overstate a cell's band gap.", "check_against_measurements": {"summary": "Against measurements on chalcogenide films and glasses, this method's mean error, and its root-mean-square error in a change, were: density 3% low and 4% (32 cases, and 1 with no value); Young's modulus 14% low and 20% (32 cases); index 7% high and 11% (18 cases); dielectric constant κ 4% high and 24% (8 cases, and 2 with no value); Tauc gap 22% low and 29% (27 cases). Over amorphous materials of all sorts, they were 1% high and 2% for 50 bond lengths, and 1% high and 13% for 53 coordination numbers. Between like materials the Tauc gap did no better than predicting no change. There were too few cases to judge dielectric constant κ. No formation energy or thermal conductivity was compared. The check didn't have our DFT code's relaxation, spectra and levels, so the errors with those are untested.", "properties": {"density": {"bar": "met", "least_change_taken_as_resolved": "10%"}, "Young's modulus": {"bar": "missed, with an error in a change of 20%, against a bar of 13% and 44% for predicting no change", "least_change_taken_as_resolved": "22%"}, "refractive index": {"bar": "missed, with an error in a change of 11%, against a bar of 3.5% and 22% for predicting no change", "least_change_taken_as_resolved": "13%"}, "mean bond length": {"bar": "missed, with an error in a change of 2.7% among films, against a bar of 2% and 22% for predicting no change", "least_change_taken_as_resolved": "4%"}, "mean coordination number": {"bar": "missed, with an error in a change of 13% (15% among films), against a bar of 10% and 69% for predicting no change", "least_change_taken_as_resolved": "17%"}}, "failed": {"Tauc gap, between like materials": "an error in a change of 29%, against a bar of 9% and 24% for predicting no change"}}, "caution": "Some of these results are doubtful; see the notes after them.", "density_g_per_cm3": {"mean": 5.604, "standard_error": 0.006, "cells": 5}, "youngs_modulus_gpa": null, "refractive_index": {"mean": 4.805, "standard_error": 0.12, "cells": 5}, "mean_coordination": {"mean": 2.968, "standard_error": 0.019, "cells": 5}, "mean_bond_length_angstrom": {"mean": 2.734, "standard_error": 0.005, "cells": 5}, "formation_energy_ev_per_atom": {"mean": 0.06, "standard_error": 0.004, "cells": 5}, "reuss_lower_bound_on_youngs_modulus_gpa": null, "neighbours": {"Ge": {"Ge": {"number": 0.539, "median_distance_angstrom": 2.591}, "Te": {"number": 2.917, "median_distance_angstrom": 2.745}}, "Te": {"Ge": {"number": 2.485, "median_distance_angstrom": 2.745}, "Te": {"number": 0.067, "median_distance_angstrom": 2.846}}}, "each_cells_hse06_gap_between_levels_at_gamma_ev": [0.355, null, 0.595, 0.534, 0.759], "hse06_shift_of_the_spectrum_ev": 0.228, "each_cells_refractive_index": [4.356, 4.778, 4.82, 4.993, 5.071], "notes_on_the_results": {"why_null": "Values of youngs_modulus_gpa and reuss_lower_bound_on_youngs_modulus_gpa that aren't known to be sound are left out.", "remarks": ["2 of the 6 melts showed Bragg peaks at first, and ended amorphous only when cooled again, faster.", "1 of the 6 melts ended with crystallites or stacked layers, and is left out.", "Cell 1 gave no response to a field. As VASP had left it, its gap in r²SCAN is under 0.25 eV, which is too narrow for a finite field.", "Cell 2 gave no response to a field. As VASP had left it, its gap in r²SCAN is under 0.25 eV, which is too narrow for a finite field.", "Cell 3 gave no response to a field. As VASP had left it, its gap in r²SCAN is under 0.25 eV, which is too narrow for a finite field.", "Cell 4 gave no response to a field. As VASP had left it, its ε∞ was very uneven or far too large, as a level in the gap can make it, and is left out.", "Cell 6 gave no elastic constants. The learned potential, which proposes the ions' moves, kept sliding into other minima.", "HSE06's highest filled and lowest empty levels at Γ may be a defect's.", "HSE06's shift is how much further apart it puts the six levels on each side of the gap, on average, than r²SCAN does.", "No Tauc gap is given, since the fitted line ends below the cells' lowest transitions.", "The cells that have a spectrum have a mean density of 5.604 g/cm³.", "These cells' mean spectrum absorbs at the index's wavelength (α is about 100,000 cm⁻¹), so that figure is the real part."]}, "run_times": ["melt and quench on a learned NEP in LAMMPS, and an anneal on PET-MAD-S 1.6, 6 runs (100 atoms): 828 to 1,325 s each on 4 vCPUs (AMD EPYC).", "r²SCAN+rVV10 relaxation in our DFT code, 5 runs (100 atoms): 108 to 351 s each on 8 vCPUs (Intel Xeon).", "r²SCAN optical spectrum and HSE06 levels in our DFT code, 5 runs (100 atoms): 114 to 968 s each on 16 vCPUs (AMD EPYC, Intel Xeon)."]}